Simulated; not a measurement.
{"formula": "Li3CuHf2Se6", "space_group": "C2/m", "property": "band gap", "method": {"name": "HSE06, without phonons or spin–orbit coupling, but for the values that name the coupling", "program": "dft", "known_error": "In our tests on nine compounds of Cu with an early transition metal, HSE06 was usually too wide, by 0.3 eV on average, and in two such oxides of Ag it was within 0.25."}, "notes": ["The change that spin–orbit coupling makes to the gap is from HSE06 made self-consistent with it.", "Coordinates of k are in the reciprocal axes of the conventional cell."], "structure": {"cell": {"a": 6.618, "b": 11.451, "c": 6.754, "beta": 109.15}, "sites": [["Li", "2a", 0, 0, 0], ["Li", "4g", 0, 0.3315, 0], ["Cu", "2d", 0, 0.5, 0.5], ["Hf", "4h", 0, 0.1667, 0.5], ["Se", "4i", 0.2406, 0, 0.7421], ["Se", "8j", 0.2493, 0.3308, 0.7392]], "relaxed_in": "r²SCAN", "starting_structure": "a calculated one from the Alexandria database"}, "values": {"band_gap_eV": 1.33, "gap_type": "direct", "valence_top_at": "zone-boundary point k = (0, 1, 0)", "conduction_bottom_at": "zone-boundary point k = (0, 1, 0)", "least_direct_gap_eV": 1.33, "band_gap_with_spin_orbit_eV": 1.33, "least_direct_gap_with_spin_orbit_eV": 1.33}, "ground_state": {"method": "r²SCAN", "program": "dft", "energy_above_hull_meV_per_atom": 59, "band_gap_eV": 0.68, "band_gap_with_spin_orbit_eV": 0.69, "magnetic_order": "none"}, "run_times": {"this_property": ["HSE06 single point with band energies, 2 runs (12 atoms): 19 s (3×3×3 k-mesh, bands at 1 k-point) and 50 s (4×4×4 k-mesh, bands at 3 k-points) on 16 vCPUs (Intel Xeon).", "HSE06+SOC single point with band energies (12 atoms, 3×3×3 k-mesh, bands at 1 k-point): 92 s on 32 vCPUs (Intel Xeon).", "Together these used 67 vCPU-minutes."]}}